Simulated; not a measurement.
{"molecule": "MoBr(CO)4", "what": "The cross section and rate for the ionisation of bromotetracarbonylmolybdenum by electrons, with its polarisability, in the gas", "formula": "C4BrMoO4", "ligands": {"CO": "carbonyl"}, "about": "Each species is calculated as one molecule in vacuum, in its lowest form found. Molecules are chosen to fill series, and some have never been made.", "series": ["The ions of MBr(CO)4, in the gas", "The ions of Mo(CO)4X, in the gas", "The ions of MoBrₙ(CO)4, in the gas", "The ions of MoBr(CO)ₙ, in the gas"], "method": {"structure": "The lowest form found of the neutral, a doublet, from starts that the learned potential OrbMol-v2 proposed. It was relaxed in ωB97X-D3(BJ), in PySCF.", "cross_section": "The binary-encounter-Bethe (BEB) model of Kim and Rudd (Phys. Rev. A 50, 3954), a formula with no fitted constant, on the binding and kinetic energies of Hartree–Fock orbitals from PySCF 2.15.1. Those are in def2-TZVP. The level with the largest share (96%) of the orbital that ωB97X-D3(BJ)'s ion lacks is moved to ωB97M-V's vertical ionisation energy, as is any that lies above that, and the others keep Hartree–Fock's energies, which are often too deep. The rates depend strongly on those levels, so they're rougher than the peak. It's the total over all the ions that a collision gives, but leaves out excitation followed by autoionisation. Orbitals of like energies are listed together. Atoms beyond Ne have that basis uncontracted, and SBKJC core potentials, after Huo and Kim (Chem. Phys. Lett. 319, 576). Ionisation from those cores is left out.", "on_G₀W₀'s_levels": "The same sum, on ωB97X-D3(BJ)'s orbitals in that basis, with their binding energies from PySCF's G₀W₀ (density-fitted, by analytic continuation), and with no level moved. Each estimates a band of the photoelectron spectrum, without spin–orbit coupling, though beyond about 20 eV a real band often breaks up into satellites. Levels that DFT puts deeper than 40 eV only keep DFT's energies, and are marked so. A level's make-up is Löwdin's, in the free atoms' orbitals. Each spin has levels of its own, which only roughly stand for the ion's multiplets.", "dipole_and_polarisability": "ωB97M-V without its VV10 term, in PySCF, with all electrons in x2c-TZVPPall and diffuse functions. The polarisability is the electronic part alone, from the dipole in small static fields."}, "checks_against_measurements": ["On 1 measured peak cross section of a transition metal's compound, BEB on Hartree–Fock's levels is off by 0.30 Å² (2.0%), but that is too few to judge. BEB on G₀W₀'s levels is off by 9.7%.", "The rates, and the cross sections away from the peak, aren't checked.", "On 23 measured first photoelectron bands of transition metals' compounds (mostly closed shells), G₀W₀ is off by a mean of 0.25 eV (2.6%) and at most 0.7 eV, which passes the limit of 5% that was set beforehand. Their deeper levels aren't checked.", "On 16 measured polarisabilities (of hydrides, halides, three metallocenes and OsO4), ωB97M-V is off by a mean of 0.31 Å³ (3.6%), which passes the limit of 6% that was set beforehand, as do its trends. It had no case like this one, so this counts as unchecked."], "vertical_ionisation_energy_eV": {"ωB97M-V": 8.32, "PBE0-D3(BJ)": 8.41, "r²SCAN-D4": 8.43, "B2GP-PLYP-D3(BJ)": 8.47}, "Hartree–Fock_orbitals_[binding_eV,kinetic_eV,electrons]": [[8.8, 40.2, 1, "moved to the ionisation energy"], [9.4, 37.8, 1], [9.5, 45.6, 1], [9.7, 37.9, 1], [10.2, 46.0, 1], [10.9, 18.1, 2], [11.1, 22.6, 1], [11.8, 29.5, 1], [12.1, 23.5, 1], [12.6, 29.8, 1], [16.8, 50.7, 2], [17.6, 52.4, 4], [18.0, 52.8, 7], [18.4, 51.1, 8], [18.7, 51.3, 1], [19.4, 48.0, 2], [22.5, 69.9, 6], [23.0, 65.0, 2], [26.9, 13.8, 2], [41.8, 77.9, 8], [50.6, 49.5, 3], [52.0, 49.3, 3], [82.5, 32.7, 2], [310.3, 436.2, 8], [562.8, 794.4, 8]], "BEB_cross_section_Å²": {"10 eV": 0.234, "12 eV": 1.11, "15 eV": 3.0, "20 eV": 5.99, "30 eV": 11.6, "50 eV": 16.6, "70 eV": 18.1, "100 eV": 18.1, "200 eV": 15.0, "500 eV": 9.17, "1000 eV": 5.66}, "its_peak": {"eV": 84, "Å²": 18.3}, "BEB_rate_coefficient_for_Maxwellian_electrons_m³_per_s": {"kT = 2 eV": {"value": 5.6e-16, "with_the_methods'_highest_and_lowest_ionisation_energies": [5.5e-16, 5.6e-16]}, "kT = 3 eV": {"value": 4e-15, "with_the_methods'_highest_and_lowest_ionisation_energies": [4e-15, 4e-15]}, "kT = 5 eV": {"value": 2.4e-14, "with_the_methods'_highest_and_lowest_ionisation_energies": [2.4e-14, 2.4e-14]}, "kT = 10 eV": {"value": 1.2e-13, "with_the_methods'_highest_and_lowest_ionisation_energies": [1.2e-13, 1.2e-13]}}, "on_G₀W₀'s_levels": {"G₀W₀_levels_[binding_eV,kinetic_eV,electrons,make-up]": [[8.2, 42.3, 1, "46% Mo 4d, 26% Br 4p"], [8.5, 40.9, 1, "44% Mo 4d, 36% Br 4p"], [8.6, 48.1, 1, "69% Mo 4d"], [8.7, 43.1, 1, "47% Mo 4d"], [8.9, 48.3, 1, "70% Mo 4d"], [10.4, 18.5, 2, "91% Br 4p"], [10.4, 25.1, 1, "70% Br 4p"], [10.8, 28.3, 1, "60% Br 4p, 27% Mo 4d"], [11.3, 24.8, 1, "77% Br 4p"], [11.5, 27.8, 1, "67% Br 4p, 24% Mo 4d"], [14.6, 51.3, 2, "40% C 2s, 28% C 2p"], [15.4, 53.4, 3, "34% O 2p, 22% C 2p"], [15.8, 54.1, 3, "56% O 2p, 27% C 2p"], [16.1, 54.0, 5, "64% O 2p, 29% C 2p"], [16.5, 52.0, 6, "56% O 2p, 30% C 2p"], [16.8, 52.2, 5, "58% O 2p, 30% C 2p"], [19.2, 69.8, 5, "52% O 2p"], [19.6, 65.9, 2, "46% O 2p, 22% C 2s"], [19.8, 61.9, 1, "38% O 2p, 26% C 2s"], [23.1, 14.1, 2, "91% Br 4s"], [35.1, 78.9, 6, "57% O 2s"], [35.9, 79.6, 2, "57% O 2s"], [45.8, 49.6, 5, "97% Mo 4p", "DFT's"], [46.5, 49.6, 1, "97% Mo 4p", "DFT's"], [72.9, 33.0, 2, "94% Mo 4s", "DFT's"], [283.6, 435.4, 8, "99% C 1s", "DFT's"], [525.9, 793.7, 8, "100% O 1s", "DFT's"]], "BEB_cross_section_Å²": {"10 eV": 0.549, "12 eV": 1.82, "15 eV": 3.98, "20 eV": 8.12, "30 eV": 14.7, "50 eV": 20.2, "70 eV": 21.6, "100 eV": 21.4, "200 eV": 17.5, "500 eV": 10.5, "1000 eV": 6.46}, "its_peak": {"eV": 79, "Å²": 21.7}, "BEB_rate_coefficient_for_Maxwellian_electrons_m³_per_s": {"kT = 2 eV": 8.8e-16, "kT = 3 eV": 5.8e-15, "kT = 5 eV": 3.2e-14, "kT = 10 eV": 1.5e-13}, "agreement": "Its first level, at 8.25 eV, is 1% below ωB97M-V's vertical ionisation energy without its spin–orbit shift. Its peak is 19% above that on Hartree–Fock's levels, and its rate at kT = 3 eV is 44% above theirs."}, "in_ωB97M-V": {"dipole_moment_D": 2.06, "mean_polarisability_Å³": 19.9}, "atoms_in_ωB97X-D3(BJ)_Å": "Mo 0.000 0.000 0.000; Br 1.181 1.614 1.459; C 1.459 -1.381 0.432; O 2.234 -2.184 0.630; C -1.250 -1.510 0.335; O -1.944 -2.382 0.578; C 0.296 -0.576 -1.877; O 0.521 -0.893 -2.950; C -1.495 1.421 -0.444; O -2.302 2.171 -0.691", "run_times": ["ωB97X-D3(BJ) relaxations of a neutral species, with its vibrations, and its single points in four functionals and with spin–orbit coupling, and its ions at that structure, its Hartree–Fock orbitals and its dipole in small fields, in PySCF (10 atoms): 3,498 s on 8 vCPUs (AMD EPYC).", "ωB97X-D3(BJ) single points of a neutral and its cation, with the neutral's Hartree–Fock orbitals and G0W0 levels, in PySCF (10 atoms): 630 s on 8 vCPUs (AMD EPYC)."]}